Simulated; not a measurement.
{"material": "amorphous Ga₅₆In₃₄Sn₁₀ oxide", "family": "amorphous oxide semiconductors", "design": {"base": "Ga", "second": "In", "second_percent": 34, "third": "Sn", "third_percent": 10, "fourth": null, "fourth_percent": 0}, "nominal_atomic_percent": {"Ga": 21.96, "In": 13.33, "O": 60.78, "Sn": 3.92}, "method": "The learned potential PET-MAD-S 1.6 cooled 6 melts of about 101 atoms (starting temperature 3000 to 3500 K) at 66 to 78 K/ps, with its pressure corrected to DFT's, to 45% of their starting temperature, and then to 300 K in a few ps. r²SCAN+rVV10 then relaxed each glass's atoms and volume at 0 K. Springs kept the hot anions from pairing. So fast a quench leaves more disorder than a real glass has, and the composition may really crystallise or unmix. VASP then calculated the cells in r²SCAN+rVV10 at one k-point, without spin. A cell counts as relaxed if no force is over 0.15 eV/Å. A learned potential proposes how the ions follow a strain or a field, and directions in which it slides are pinned. That can leave one cell's modulus a fifth too high. The moduli are Voigt's averages, an upper bound. Neighbours are counted within 1.32 times the cation's usual distance to its three nearest anions, and their means are over the cations. The mean bond length averages each kind of bond's median. The formation energy is from the elements' crystals and molecules, whose runs had their own cutoff and k-meshes, with no correction. The electrons' responses are plain r²SCAN's. ε∞ is from our DFT code, by perturbation theory on a 3×3×3 mesh, with the cells as VASP had relaxed them. The ions' part of κ is VASP's, with Born charges from a finite field at one k-point. The spectrum is VASP's, of independent electrons on a 3×3×3 mesh, with the empty bands raised by HSE06's shift. Tauc's line is fitted where α is 30,000 to 200,000 per cm, and no gap is given where it ends well below the cells' lowest transitions. The index is at 633 nm, from our DFT code's ε∞, with that spectrum's dispersion.", "check_against_measurements": {"summary": "Against measurements on dense films and bulk glasses of oxides and oxynitrides, this method's mean error, and its root-mean-square error in a change, were: density 1% low and 5% (45 cases); Young's modulus 18% low and 21% (29 cases); index 1% high and 3% (34 cases); dielectric constant κ 3% low and 37% (76 cases); Tauc gap 13% low and 23% (31 cases, and 1 with no value). Over amorphous materials of all sorts, they were 1% high and 2% for 50 bond lengths, and 1% high and 13% for 53 coordination numbers. No formation energy or thermal conductivity was compared. Those cases had ε∞ from VASP's finite field at one k-point, so the index and κ with our DFT code's ε∞ haven't been compared with measurements.", "properties": {"density": {"bar": "met", "least_change_taken_as_resolved": "12%"}, "Young's modulus": {"bar": "missed, with an error in a change of 21% (23% among films), against a bar of 11% and 64% for predicting no change", "least_change_taken_as_resolved": "26%"}, "refractive index": {"bar": "missed, with an error in a change of 4.1% among films, against a bar of 3.5% and 19% for predicting no change", "least_change_taken_as_resolved": "7%"}, "dielectric constant κ": {"bar": "missed, with an error in a change of 37% (45% among films), against a bar of 15% and 90% for predicting no change", "least_change_taken_as_resolved": "57%"}, "mean bond length": {"bar": "missed, with an error in a change of 2.7% among films, against a bar of 2% and 22% for predicting no change", "least_change_taken_as_resolved": "4%"}, "mean coordination number": {"bar": "missed, with an error in a change of 13% (15% among films), against a bar of 10% and 69% for predicting no change", "least_change_taken_as_resolved": "17%"}}}, "density_g_per_cm3": {"mean": 6.066, "standard_error": 0.056, "cells": 6}, "youngs_modulus_gpa": {"mean": 117.251, "standard_error": 7.444, "cells": 6}, "refractive_index": {"mean": 2.046, "standard_error": 0.009, "cells": 4}, "static_dielectric_constant": {"mean": 14.345, "standard_error": 0.406, "cells": 4}, "mean_coordination": {"mean": 5.147, "standard_error": 0.037, "cells": 6}, "mean_bond_length_angstrom": {"mean": 2.016, "standard_error": 0.006, "cells": 6}, "formation_energy_ev_per_atom": {"mean": -1.904, "standard_error": 0.007, "cells": 6}, "reuss_lower_bound_on_youngs_modulus_gpa": 101.446, "neighbours": {"Ga": {"O": {"number": 4.617, "median_distance_angstrom": 1.896}}, "In": {"O": {"number": 5.79, "median_distance_angstrom": 2.157}}, "O": {"Ga": {"number": 1.664, "median_distance_angstrom": 1.896}, "In": {"number": 1.271, "median_distance_angstrom": 2.157}, "Sn": {"number": 0.385, "median_distance_angstrom": 2.071}}, "Sn": {"O": {"number": 5.917, "median_distance_angstrom": 2.071}}}, "notes_on_the_results": {"remarks": ["HSE06's highest filled and lowest empty levels at Γ, which may be a defect's, lie 2.84, 2.77, 2.37, 2.54 eV apart in the cells. It puts the six levels on each side of the gap 1.14 eV further apart, on average, than r²SCAN does.", "No Tauc gap is given, since the fitted line ends below the cells' lowest transitions.", "The cells' own indices are 2.026, 2.037, 2.067, 2.053, and those cells' mean density is 6.053 g/cm³."]}, "run_times": ["r²SCAN response to a field in our DFT code, 4 runs (97 to 102 atoms): 26 to 33 s each on one H100."]}